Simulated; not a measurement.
{"formula": "Hf2N2S", "space_group": "P-3m1", "property": "point defect", "of": {"defect": "Si on N's site"}, "method": {"name": "HSE06 supercell at one k-point, with the atoms held where r²SCAN left them after a search in PBEsol, and corrected for its size", "program": "VASP 6.6.1, with our DFT code for the band gap and the permittivities, and pydefect 0.10.1 for the correction"}, "notes": ["Charges from +3 to −1 were calculated, in a supercell of 60 atoms whose images lie 9.6 Å apart. There, at one mean-value k-point, away from Γ, VASP relaxed 16 defect structures with PBEsol, and then, with r²SCAN, the best at each charge that the defect held. A relaxation stops, often at its first step in the second functional, once it is predicted to gain under 4 meV more in the first or 8 meV in the second, and that gain is counted. One that runs out of steps may have up to 50 meV left. The size correction (after Kumagai and Oba) uses a static permittivity of 21 to 25 by axis.", "The remaining notes are on the crystal's structure and ground state.", "A real form can lie above another if it is made at high pressure or temperature. DFT can also misrank two forms, as r²SCAN puts rutile above anatase, and hcp Co above bcc.", "The gap in r²SCAN is typically 20 to 30% too narrow, by our tests."], "caution": "Some of these results are doubtful; see the notes after them.", "structure": {"cell": {"a": 3.579, "c": 6.418}, "sites": [["Hf", "2d", "1/3", "2/3", 0.2966], ["N", "2d", "1/3", "2/3", 0.6342], ["S", "1a", 0, 0, 0]], "relaxed_in": "r²SCAN", "starting_structure": "a calculated one from the Materials Project"}, "values": {"host_band_gap_eV": 1.76, "stable_charges": [3, 1, 0, -1], "further_charges_may_be_stable": true, "transition_levels": [{"charges": "+3/+1", "above_valence_band_eV": 1.21, "below_conduction_band_eV": 0.55}, {"charges": "+1/0", "above_valence_band_eV": 1.55, "below_conduction_band_eV": 0.21}, {"charges": "0/-1", "above_valence_band_eV": 1.65, "below_conduction_band_eV": 0.11}]}, "ground_state": {"method": "r²SCAN", "program": "our DFT code", "energy_above_hull_meV_per_atom": 15, "magnetic_order": "none"}, "notes_on_the_results": {"notes": ["VASP then ran HSE06 on five of the defect's structures and on the perfect cell, with the atoms held. Those are the states that were stable in r²SCAN or might become so, and the hybrid hasn't tested any other charge. The valence-band top is the perfect cell's highest level, moved by r²SCAN's step from its k-point to the true top, and the gap of 1.8 eV is HSE06's by our DFT code. These values leave out spin–orbit coupling, which hardly changes the ground state's gap.", "As the Fermi level rises through the gap, the defect's charge goes from +3 to +1, then 0, then −1. (+3/+1) lies 1.21 eV above the valence-band top and 0.55 eV below the conduction-band bottom. It takes more than one electron at once, but there the charge +2 lies 0.02 eV higher, so near that a negative U isn't shown. (+1/0) lies 1.55 eV above the valence-band top and 0.21 eV below the conduction-band bottom. (0/−1) lies 1.65 eV above the valence-band top and 0.11 eV below the conduction-band bottom.", "Counting from the valence-band top, the study from r²SCAN's energies, in the same gap, has (+3/+2) at 1.13 eV; (+2/+1) at 1.17 eV; (+1/0) at 1.44 eV; (0/−1) at 1.59 eV.", "At a charge of −1, it has 4 Hf at 2.39 to 2.51 Å, where N had 4 Hf at 2.11 to 2.17 Å, and lies 0.3 Å off the site. At a charge of 0, with one unpaired electron and 58% of the atoms' spin on one Hf and one Si, it has 4 Hf at 2.43 to 2.64 Å and 3 S at 2.87 to 2.90 Å, where N had 4 Hf at 2.11 to 2.17 Å, and lies 0.4 Å off the site. At a charge of +1, it has 1 N at 1.88 Å, where N had 4 Hf at 2.11 to 2.17 Å (of which 4 Hf are now 2.37 to 2.56 Å away), and lies 0.4 Å off the site. At a charge of +3, it has 2 N at 1.79 Å, where N had 4 Hf at 2.11 to 2.17 Å (of which 4 Hf are now 2.45 to 2.87 Å away), and lies 0.9 Å off the site, and one Hf atom has moved 0.8 Å away from the defect's site.", "No charge more positive than +3 was calculated, though it may reach one, so a level may be missing. Only the nearest neighbours are listed, so longer bonds may be left out.", "The charge 0 is stable by only 0.05 eV, which is within this method's error, so it may not be stable at all. The level (0/−1) lies so near the conduction-band bottom that the charge −1 may not be stable.", "The remaining notes are on the crystal's structure and ground state.", "The crystal lies 15 meV per atom above another structure of this formula, one built by analogy with a form of Zr₂N₂S, in space group P6_3/mmc."], "on_the_method": {"known_error": "Only two deep acceptors' levels were checked, which were 0.06 and 0.13 eV deeper than measured."}}, "run_times": {"this_property": ["Our DFT code, r²SCAN single point (5 atoms, 196 k-points): 5 s on 4 vCPUs (AMD EPYC).", "Our DFT code, HSE06 single point (5 atoms, 243 k-points): 13 s on 16 vCPUs (AMD EPYC).", "Our DFT code, r²SCAN single point with band energies (5 atoms, 320 k-points, bands at 4 k-points): 5 s on 4 vCPUs (AMD EPYC).", "Our DFT code, r²SCAN DFPT Γ-point phonons, permittivity and Born charges with their ground state (5 atoms, 243 k-points, further k-points of its own for the field's response): 32 s on 4 vCPUs (AMD EPYC).", "pydefect, finite-size charge corrections, 24 runs: 2 to 4 s each on 4 vCPUs, summing to 56 s.", "Its runs, timed or not, include those on the perfect crystal, and the semilocal search for the defect's structures."]}}